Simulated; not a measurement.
{"formula": "La2MgWO6", "space_group": "P-1", "property": "refractive index and optical absorption", "method": {"name": "r²SCAN+U by independent particles, moved to HSE06's gap, without excitons, local fields, phonons or spin–orbit coupling", "program": "dft", "known_error": "We have no test on magnets, and in our tests on 54 other crystals with direct gaps over 1.2 eV, it missed the refractive index measured below the gap by 3% on average."}, "notes": ["In a magnet one shift for all transitions is crude, and those within an ion's own shell, which colour many such crystals, are missing. If p, d or f levels of W form a band edge, spin–orbit coupling mixes them, which can brighten a weak or forbidden transition, though not one that parity forbids, and can shrink the spread between polarisations. r²SCAN+U misplaces the f levels of La, so the transitions from or to them are unreliable.", "Spin–orbit coupling, which is left out, may change the gap and this spectrum.", "The onsets share the error of HSE06's gap. In our one test on a magnet of a 4d or 5d metal HSE06's gap was about 2 eV wider than the measured one, and in 44 magnetic insulators of 3d metals it missed by 0.7 eV on average.", "The remaining notes are on the crystal's structure and ground state.", "The gap in r²SCAN+U may be too narrow, but a U on Mo or W can also open a gap in a crystal that is really a metal.", "The magnetic orders were compared without spin–orbit coupling, which is strong on W, and can change which is lowest.", "r²SCAN+U can choose the wrong magnetic order, or give one to a crystal that really has none."], "caution": "Some of these results are doubtful; see the notes after them.", "values": {"refractive_index_at_long_wavelengths": 2.24, "electronic_permittivity": 5.0, "refractive_index_at_589_nm": 2.3, "refractive_index_at_589_nm_by_polarisation": {"at 46° from b": 2.25, "at 20° from a": 2.31, "at 55° from c": 2.34}, "birefringence_at_long_wavelengths": 0.048, "birefringence_at_589_nm": 0.087, "abbe_number": null, "onset_of_direct_absorption_at_1_per_μm_eV": 1.85, "onset_above_band_gap_eV": 0.25, "onset_of_direct_absorption_at_10_per_μm_eV": 3.0, "direct_absorption_at_589_nm_per_μm": 0.027, "efficiency_of_an_ideal_solar_cell_0.5_μm_thick_by_direct_absorption_percent": 12.4}, "structure": {"cell": {"a": 5.553, "b": 5.602, "c": 5.624, "alpha": 61.64, "beta": 61.52, "gamma": 60.45}, "sites": [["La", "2i", 0.2486, 0.2612, 0.237], ["Mg", "1a", 0, 0, 0], ["W", "1h", 0.5, 0.5, 0.5], ["O", "2i", 0.19, 0.3081, 0.8019], ["O", "2i", 0.2507, 0.8393, 0.6523], ["O", "2i", 0.3184, 0.7055, 0.1858]], "relaxed_in": "r²SCAN+U (U = 3 eV on W)", "starting_structure": "a calculated one from the Alexandria database"}, "ground_state": {"method": "r²SCAN+U", "program": "dft", "energy_above_hull_meV_per_atom": 40, "magnetic_order": "antiferromagnetic"}, "notes_on_the_results": {"notes": ["Every transition is moved down by 0.18 eV, which makes the least direct gap 1.75 eV, as in HSE06. The band gap in HSE06 is 1.60 eV, and without phonons nothing is absorbed between the two.", "The transition across r²SCAN+U's least direct gap is forbidden or nearly so: its Kane energy 2|p|²/m is under 0.01 eV. No transition at that point up to 3.0 eV higher has a mean Kane energy of 1 eV.", "Some polarisation reaches 1 per μm at 1.78 eV, but from 2.02 to 2.47 eV none does, and only at 2.57 eV do they all. The first polarisation lies at 54° from a and the last at 40° from b, 29° apart. In between, the strongest absorption falls back to 0.00 per μm, at 2.27 eV.", "Up to 9 eV, the mean ε₂, smoothed by 0.1 eV, has 5 peaks, of which the lowest in energy and the most prominent are 0.34 at 1.9 eV, 1.9 at 3.1 eV, 5.5 at 5.8 eV and 6.7 at 8.5 eV.", "Light of 589 nm lies above the direct gap, so the index there is the real part of a complex one, which we haven't tested and which can change fast with the wavelength. The mean index rises by 0.0941 from 656 to 486 nm, for an Abbe number of 13.9, which doesn't count, since the crystal absorbs at or near those wavelengths.", "Sunlight (AM1.5G) offers 25.5 mA/cm² above the band gap of 1.60 eV, of which a film 500 nm thick on a mirror, with no reflection at its front, absorbs 10.6 by direct transitions. With only the radiative loss of a perfect absorber with that gap, a film's efficiency would be 12.4%.", "A weaker band lies below the main absorption, and the onset at 1 per μm may be either's.", "HSE06 can hold up moments and open a false gap in a compound of a 4d or 5d metal that is really a metal, as many ruthenates and molybdates are.", "The remaining notes are on the crystal's structure and ground state.", "The lowest calculated mixture of competing phases rests on the fitted energy of W, with which that metal's compounds are usually off by 0.1 eV for each of its atoms, and seldom by over 0.3. Alloys and other metal-rich compounds of W are left out in r²SCAN+U, and one of them might lower the mixture."]}, "run_times": {"this_property": ["HSE06 single point with band energies, 2 runs (20 atoms, 36 k-points, bands at 7 k-points, spin-polarised): 61 to 64 s each on 16 vCPUs (AMD EPYC).", "PBEsol+U single point, 2 runs (20 atoms, 12 k-points, spin-polarised): 9 s each on 4 vCPUs (AMD EPYC).", "PBEsol+U search for the lowest filling of the orbitals (20 atoms, 12 k-points, spin-polarised, light settings): 46 s on 4 vCPUs (AMD EPYC).", "r²SCAN+U single point with independent-particle optics (20 atoms, 196 k-points, 197 bands, k·p interpolation between the k-points, spin-polarised): 2.5 min on 16 vCPUs (AMD EPYC).", "r²SCAN+U single point with independent-particle optics (20 atoms, 196 k-points, 1 k-point for the optics, 86 empty bands, spin-polarised): 1.8 min on 16 vCPUs (AMD EPYC).", "Together these used 1.8 vCPU-hours."]}}